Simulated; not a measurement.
{"formula": "Zn5Ga4", "space_group": "I4/mmm", "property": "relaxed structure and formation energy", "method": {"name": "r²SCAN", "program": "dft", "known_error": "On alloys and other crystals with few anions or none in our tests, it missed measured formation enthalpies by 0.05 eV per atom and volumes by 1.5% on average. Its competing phases and elements may have used any of our builds. Put on one zero, their energies agreed within 0.13 meV per atom in nine of ten, but about one magnetic run in fifty ended in another state."}, "notes": ["A learned potential took the relaxation's first steps, and DFT finished it. No distortion of lower symmetry was looked for, except any that an order of spins or orbitals brings, so the crystal may be unstable against one.", "The hull is built from a list of measured and predicted phases of these elements, in the same method. Most of those were relaxed by a learned potential and then loosely by DFT, which in a few left the potential's cell as it was.", "The states at the Fermi level are averaged over about 0.1 eV.", "A label such as Zn1 counts that element's sites, in the structure's order.", "The formation energy is relative to hcp Zn and α-Ga.", "Our list of phases has no other structure of this formula, so none was compared."], "caution": "Some of these results are doubtful; see the notes after them.", "values": {"formation_energy_eV_per_atom": 0.113, "energy_above_hull_meV_per_atom": 113, "cohesive_energy_eV_per_atom": 1.97, "band_gap_eV": 0.0, "states_at_fermi_level_per_eV_per_atom": 0.35, "unenhanced_sommerfeld_coefficient_mJ_per_K2_per_mol_of_atoms": 0.83, "density_g_per_cm3": 6.81, "volume_Å3_per_atom": 16.42, "magnetic_order": "none", "dimensions_of_bonding": 3, "is_polar": false, "nearest_neighbours_Å": {"Ga–Ga": 2.53, "Zn–Zn": 2.53}, "neighbours": {"Zn1": "10 Zn (2 at 2.53 and 8 at 2.85 Å, the nearest two 180° apart)", "Zn2": "6 Zn (2 at 2.53, 2 at 2.83 and 2 at 2.85 Å) and 4 Ga at 2.78 Å", "Ga": "6 Ga (2 at 2.53 and 4 at 2.97 Å) and 4 Zn at 2.78 Å"}, "lowest_mixture_of_other_formulas": [{"formula": "Zn", "share_of_atoms": 0.556}, {"formula": "Ga", "share_of_atoms": 0.444}], "energy_above_that_mixture_meV_per_atom": 113}, "structure": {"cell": {"a": 10.805, "c": 2.531}, "sites": [["Zn", "2a", 0, 0, 0], ["Zn", "8h", 0.3327, 0.3327, 0], ["Ga", "8i", 0.3243, 0, 0]], "relaxed_in": "r²SCAN", "before_relaxation": {"source": "a calculated one from the Alexandria database", "space_group": "I4/mmm", "cell": {"a": 10.527, "c": 2.781}, "sites": [["Zn", "2a", 0, 0, 0], ["Zn", "8h", 0.3344, 0.3344, 0], ["Ga", "8i", 0.3274, 0, 0]]}}, "notes_on_the_results": {"notes": ["In a separate calculation of its elastic constants at 0 K, a strain lowered the structure's energy, so it came out mechanically unstable. These values are for it undistorted.", "No lower state came from starting with parallel spins."]}, "run_times": {"relaxation_and_ground_state": ["The learned potential PET-MAD, first guess at the structure, which DFT may not use (9 atoms): 11 s on 4 vCPUs (AMD EPYC).", "r²SCAN single point, 5 runs (9 atoms): from 9 s (81 k-points, spin-polarised) to 18 s (625 k-points) on 4 vCPUs (AMD EPYC), summing to 62 s.", "r²SCAN relaxation, 2 runs (9 atoms): 8 s (375 k-points, 8 steps) and 18 s (625 k-points, 10 steps) on 16 vCPUs (AMD EPYC).", "r²SCAN single point with band energies (9 atoms, 320 k-points, bands at 177 k-points): 9 s on 16 vCPUs (AMD EPYC).", "Together these used 14 vCPU-minutes."]}}